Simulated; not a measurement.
{"formula": "La8Ag2In", "space_group": "C2/m", "property": "electric field gradients and quadrupole couplings", "method": {"name": "r²SCAN", "program": "dft", "known_error": "In our tests on 74 crystals, 83 quadrupole couplings of various elements lay typically 10% from the measured ones, and within 25% four times in five, though small ones can be far off."}, "notes": ["The gradients are for atoms at rest. Vzz is the tensor's principal value of largest size. A coupling is the size of eQVzz/h, for the isotope's tabulated quadrupole moment Q (Stone, IAEA, INDC(NDS)-0833, 2021). A site's number counts its element's sites in the structure's order.", "Spin–orbit coupling is left out, which can move the gradients at and beside In. In our tests it moved some heavy elements' by next to nothing, and Bi's in Bi₂Se₃ by over half."], "caution": "Some of these results are doubtful; see the notes after them.", "structure": {"cell": {"a": 17.12, "b": 5.469, "c": 8.852, "beta": 119.67}, "sites": [["La", "4i", 0.0972, 0, 0.4516], ["La", "4i", 0.1855, 0, 0.9698], ["La", "4i", 0.3552, 0, 0.7912], ["La", "4i", 0.4292, 0, 0.2746], ["Ag", "4i", 0.278, 0, 0.3848], ["In", "2a", 0, 0, 0]], "relaxed_in": "r²SCAN", "starting_structure": "a calculated one from the Alexandria database"}, "values": {"sites": {"La1": {"Vzz_1e21_V_per_m2": 6.72, "asymmetry": 0.35, "isotope": "139La", "quadrupole_coupling_size_MHz": 33.5, "highest_NQR_line_MHz": 7.09}, "La2": {"Vzz_1e21_V_per_m2": 18.6, "asymmetry": 0.45, "isotope": "139La", "quadrupole_coupling_size_MHz": 92.7, "highest_NQR_line_MHz": 19.4}, "La3": {"Vzz_1e21_V_per_m2": 6.51, "asymmetry": 0.45, "isotope": "139La", "quadrupole_coupling_size_MHz": 32.4, "highest_NQR_line_MHz": 6.8}, "La4": {"Vzz_1e21_V_per_m2": -11.5, "asymmetry": 0.08, "isotope": "139La", "quadrupole_coupling_size_MHz": 57.1, "highest_NQR_line_MHz": 12.2}, "Ag": {"Vzz_1e21_V_per_m2": 2.69, "asymmetry": 0.2}, "In": {"Vzz_1e21_V_per_m2": -4.71, "asymmetry": 0.04, "Vzz_axis": "at 42° to its shortest bond (to La)", "isotope": "115In", "quadrupole_coupling_size_MHz": 87.9, "highest_NQR_line_MHz": 14.6}}}, "ground_state": {"method": "r²SCAN", "program": "dft", "energy_above_hull_meV_per_atom": 33, "magnetic_order": "none"}, "notes_on_the_results": {"notes": ["By Löwdin's projections, In's p orbital along the axis of Vzz holds 0.82 electrons, and the two across it 0.79 each on average. These counts move charge from anions to cations, so they compare only between sites with like neighbours, and to about 0.03 electron. In our tests an imbalance of under 0.2 electron followed the gradient poorly.", "At La1, La2, La3, La4 and Ag, a coarser mesh of k-points may change the gradient by up to a quarter, or by 0.04 × 10²¹ V/m² where it is small."]}, "run_times": {"this_property": ["r²SCAN single point with electric field gradients, 2 runs (11 atoms): 18 s (270 k-points) and 28 s (540 k-points) on 16 vCPUs (AMD EPYC).", "r²SCAN single point (11 atoms, 270 k-points): 28 s on 16 vCPUs (AMD EPYC).", "Together these used 20 vCPU-minutes."]}}